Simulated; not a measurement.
{"formula": "C15H15NO5", "space_group": "P-1", "property": "spin–orbit splittings at the band edges", "method": {"name": "r²SCAN with spin–orbit coupling", "program": "dft", "known_error": "In our tests on 11 semiconductors with no atom heavier than tellurium, r²SCAN's split-off energies were typically 5% under the measured ones (in Carrier and Wei, arXiv:cond-mat/0403409), while its gaps are usually too narrow, and its spin splittings have had only one test against measurement (Sakano et al., arXiv:1205.3005)."}, "notes": ["The bands, and so the gap, were made self-consistent with spin–orbit coupling, with no atom moved.", "The crystal has an inversion, which with time reversal keeps every level twofold, so no band's spins are split.", "Coordinates of k are in the reciprocal axes of the conventional cell.", "The remaining notes are on the crystal's structure and ground state.", "In a crystal of molecules, the gap in r²SCAN+rVV10 was typically 35 to 45% narrower than by G₀W₀ in our tests."], "structure": {"cell": {"a": 7.185, "b": 8.877, "c": 11.063, "alpha": 67.62, "beta": 81.13, "gamma": 86.84}, "sites": [["C", "2i", 0.1097, 0.097, 0.0936], ["C", "2i", 0.1116, 0.1597, 0.558], ["C", "2i", 0.1585, 0.5029, 0.8188], ["C", "2i", 0.2266, 0.0652, 0.2019], ["C", "2i", 0.2981, 0.5987, 0.4221], ["C", "2i", 0.2832, 0.6892, 0.6083], ["C", "2i", 0.3218, 0.5077, 0.2355], ["C", "2i", 0.3217, 0.6329, 0.2829], ["C", "2i", 0.3325, 0.5428, 0.1016], ["C", "2i", 0.3311, 0.7967, 0.1931], ["C", "2i", 0.3271, 0.7148, 0.4677], ["C", "2i", 0.3469, 0.7042, 0.013], ["C", "2i", 0.3471, 0.8306, 0.0582], ["C", "2i", 0.3838, 0.1203, 0.6582], ["C", "2i", 0.4013, 0.8781, 0.369], ["H", "2i", 0.0446, -0.0132, 0.0983], ["H", "2i", 0, 0.182, 0.105], ["H", "2i", 0.0481, 0.2317, 0.6144], ["H", "2i", 0.0788, 0.2093, 0.4575], ["H", "2i", 0.0654, 0.0332, 0.6078], ["H", "2i", 0.0696, 0.5993, 0.8344], ["H", "2i", 0.0802, 0.3892, 0.8563], ["H", "2i", 0.1952, 0.1522, -0.0031], ["H", "2i", 0.2502, 0.4785, 0.4899], ["H", "2i", 0.2846, 0.489, 0.8657], ["H", "2i", 0.3136, 0.3821, 0.3043], ["H", "2i", 0.3304, 0.4434, 0.068], ["H", "2i", 0.3589, 0.7344, 0.9072], ["H", "2i", 0.3592, 0.954, -0.0136], ["H", "2i", 0.3609, 0.9744, 0.4067], ["O", "2i", 0.2319, 0.1633, 0.2547], ["O", "2i", 0.2116, 0.5393, 0.6804], ["O", "2i", 0.291, 0.0841, 0.766], ["O", "2i", 0.3025, 0.7907, 0.6544], ["O", "2i", 0.3136, 0.1663, 0.5448], ["N", "2i", 0.3223, 0.9187, 0.2465]], "relaxed_in": "r²SCAN+rVV10", "starting_structure": "a measured one from the Crystallography Open Database"}, "values": {"r²SCAN_gap_without_the_coupling_eV": 2.66, "r²SCAN_gap_with_the_coupling_eV": 2.66, "valence_top_at": "Γ", "conduction_bottom_at": "near k = (0.42, 0.25, −0.12)", "valence_spin_splitting_meV": 0, "valence_spin_splitting_coefficient_α_eV_Å": 0, "conduction_spin_splitting_meV": 0, "conduction_spin_splitting_coefficient_α_eV_Å": 0}, "ground_state": {"method": "r²SCAN+rVV10", "program": "dft", "energy_above_hull_meV_per_atom": 211, "magnetic_order": "none"}, "notes_on_the_results": {"notes": ["Without the coupling, neither edge is a threefold level that lies clear of the other bands, so no split-off energy is given."]}, "run_times": {"this_property": ["r²SCAN single point, 2 runs (72 atoms): 7 s (18 k-points) and 34 s (72 k-points) on 16 vCPUs.", "r²SCAN single point with band energies, 2 runs (72 atoms, 18 k-points): 21 s (bands at 30 k-points) and 66 s (bands at 77 k-points) on 16 vCPUs (Intel Xeon).", "r²SCAN+SOC single point with band energies (72 atoms, 18 k-points, with a search for the band edges over many further k-points): 39 s on 16 vCPUs (Intel Xeon).", "Together these used 45 vCPU-minutes."]}}